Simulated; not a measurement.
{"formula": "Rh2VSn", "space_group": "I4/mmm", "property": "orbital make-up of the electronic states", "method": {"name": "r²SCAN, with Löwdin's projections of the states", "program": "our DFT code", "known_error": "In our tests on 61 crystals, our DFT code and VASP agreed within 0.05 eV on a centre and 1 point on a share nine times in ten, but another choice of orbitals often changes a share by 10 to 60% of itself, and typically moves a centre by 0.1 eV, or by 0.3 for an early metal's d and 0.7 for a metal's p."}, "notes": ["Our DFT code projects the states on free atoms' orbitals, made orthogonal by Löwdin's method, and our own script averages over energy, so counts and shares are approximate.", "A shell's centre is the mean energy of the middle 80% of its filled states, over all its element's atoms, and its marks are the means around their 10% and 90% points. Its count includes its share of the bonds, so a formally empty shell has one too.", "Energies are from the Fermi level, and states are counted down to −12 eV, or −17 for V 3d, Sn 5s and Sn 5p. A shell may have gaps between its marks, so its centre is a mean and needn't be a level. Weight in a distant band can pull a mark far out, and the centre too.", "Densities of states are of both spins, and are converged to about 5%, except beside narrow peaks and in dips. Those at the Fermi level are averaged over about 0.1 eV, so beside a steep edge they take in its tail.", "The rest of the states lies in shells that aren't named, such as most elements' outer s, or in no orbital, as between the atoms. Most metals' empty p shells aren't projected on, so their neighbours' counts and shares take in part of that weight.", "These states are calculated without spin–orbit coupling, which would split Sn 5p.", "The remaining notes are on the crystal's structure and ground state.", "r²SCAN can give a metal moments that are too large, or that the real one lacks, and can choose the wrong order."], "caution": "Some of these results are doubtful; see the notes after them.", "structure": {"cell": {"a": 4.121, "c": 7.176}, "sites": [["Rh", "4d", 0, 0.5, 0.25], ["V", "2a", 0, 0, 0], ["Sn", "2b", 0, 0, 0.5]], "relaxed_in": "r²SCAN", "starting_structure": "a measured one from the Crystallography Open Database"}, "values": {"filled_shells": {"Rh 4d": {"electrons_per_atom": 8.4, "centre_eV": -2.71, "lower_mark_eV": -4.7, "upper_mark_eV": -1.1}, "V 3d": {"electrons_per_atom": 3.7, "centre_eV": -1.55, "lower_mark_eV": -4.4, "upper_mark_eV": -0.1}, "Sn 5s": {"electrons_per_atom": 1.3, "centre_eV": -8.48, "lower_mark_eV": -9.7, "upper_mark_eV": -2.9}, "Sn 5p": {"electrons_per_atom": 2.8, "centre_eV": -4.05, "lower_mark_eV": -5.8, "upper_mark_eV": -1.1}}, "states_at_the_fermi_level_per_eV_per_atom": 0.37, "mean_states_per_eV_per_atom_in_ranges_from_the_fermi_level": {"−1.5 to 0 eV": 0.94, "−0.3 to 0 eV": 1.26, "0 to 0.3 eV": 0.33, "0 to 1.5 eV": 0.64}, "shares_at_the_fermi_level_percent": {"V 3d": 67, "Rh 4d": 23, "Sn 5p": 5, "Sn 5s": 1, "the rest": 4}, "states_at_the_fermi_level_per_eV_per_atom_of_its_element": {"Rh 4d": 0.17, "V 3d": 0.98, "Sn 5s": 0.016, "Sn 5p": 0.075}}, "ground_state": {"method": "r²SCAN", "program": "our DFT code", "energy_above_hull_meV_per_atom": 0, "magnetic_order": "antiferromagnetic"}, "notes_on_the_results": {"notes": ["Averaged over about 0.1 eV, the curve that gives the ranges' means has 0.597 at its own Fermi level, so the figures at the Fermi level depend much on how the states are smeared and sampled.", "Within 1.5 eV of the Fermi level the density of states, per eV and atom and averaged over about 0.1 eV, is highest (1.54) at the lower end of that range. Within 1.5 eV of the Fermi level it is lowest (0.26) at +0.10 eV.", "The remaining notes are on the crystal's structure and ground state.", "Learned potentials relaxed some other structures of this formula and put them higher, and DFT didn't calculate them, so one may still be lower."]}, "run_times": {"this_property": ["Our DFT code, r²SCAN single point with density of states (16 atoms, 7×7×7 k-mesh, 12×12×12 k-mesh for the density of states, spin-polarised): 63 s on 16 vCPUs (AMD EPYC)."]}}